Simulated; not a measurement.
{"formula": "ScCrO3", "space_group": "P2_13", "property": "a calculation that gave no result", "of": {"calculation": "magnetocrystalline anisotropy", "settings": {"functional": "r2SCAN", "self-consistent": false}}, "method": {"name": "magnetocrystalline anisotropy, for the crystal as relaxed in r²SCAN+U (U = 1 eV on Cr)", "program": "dft"}, "notes": ["The remaining notes are on the crystal's structure and ground state.", "In our tests on oxides, the gap in r²SCAN with a U missed measured ones by 0.5 eV on average, and was about as often too wide as too narrow.", "r²SCAN+U can choose the wrong magnetic order, or give one to a crystal that really has none."], "caution": "The crystal's structure or ground state is in some doubt; see the notes after the results.", "structure": {"cell": {"a": 6}, "sites": [["Sc", "4a", 0.368, 0.368, 0.368], ["Cr", "4a", 0.0929, 0.0929, 0.0929], ["O", "12b", 0.0211, 0.277, 0.3625]], "relaxed_in": "r²SCAN+U (U = 1 eV on Cr)", "starting_structure": "a calculated one from the Alexandria database"}, "ground_state": {"method": "r²SCAN+U", "program": "dft", "energy_above_hull_meV_per_atom": 87, "magnetic_order": "antiferromagnetic"}, "notes_on_the_results": {"notes": ["The anisotropy is not settled, since the spins' response to spin–orbit coupling comes out unstable. An unstable response may be the method's fault, or the calculated collinear order may be no minimum.", "The remaining notes are on the crystal's structure and ground state.", "Another structure of this formula, one from the Materials Project in space group Pnma, lies 63 meV per atom below the crystal."]}, "run_times": {"this_calculation": ["r²SCAN single point with force-theorem magnetic anisotropy, stopped by an error, 3 runs (20 atoms, 54 k-points, spin-polarised): 46 to 73 s each on 16 vCPUs (AMD EPYC), summing to 2.8 min."]}}